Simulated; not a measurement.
{"material": "amorphous Ge₂₅Te₄₆Se₂₉", "family": "infrared chalcogenide glasses", "design": {"base": "Te", "second": "Se", "second_percent": 29, "third": "Ge", "third_percent": 25, "fourth": null, "fourth_percent": 0}, "nominal_atomic_percent": {"Ge": 25.0, "Se": 29.0, "Te": 46.0}, "method": "One cell of this glass, which learned potentials quenched from the melt and DFT then relaxed. One cell's values scatter about the glass's. The melts were cooled under a load, which was chosen to bring six trial glasses near their measured densities. So fast a quench leaves more disorder than a real glass has, and the composition may really crystallise or unmix. VASP then calculated the cells in r²SCAN+rVV10 at one k-point, without spin. A cell counts as relaxed if no force is over 0.15 eV/Å. A learned potential proposes how the ions follow a strain or a field, and directions in which it slides are pinned. That can leave one cell's modulus a fifth too high. The moduli are Voigt's averages, an upper bound. Neighbours are counted within 0.4 Å of the sum of their covalent radii but not across four-membered rings, and their means are over the atoms. The mean bond length averages each kind of bond's median. The formation energy is from the elements' crystals and molecules, whose runs had their own cutoff and k-meshes, with no correction. The electrons' responses are plain r²SCAN's. The spectrum is of independent electrons on a finer mesh, with the empty bands raised by HSE06's shift. Tauc's line is fitted where α is 100,000 to 400,000 per cm. The index is at 1550 nm, from that spectrum alone. The index leaves out the defects' absorption, below the Tauc gap or under 0.25 eV in r²SCAN. A nearly gapless cell's index can be a fifth from the others'.", "check_against_measurements": {"summary": "Against measurements on chalcogenide films and glasses, this method's mean error, and its root-mean-square error in a change, were: density 3% low and 4% (32 cases, and 1 with no value); Young's modulus 14% low and 20% (32 cases); index 7% high and 11% (18 cases); dielectric constant κ 4% high and 24% (8 cases, and 2 with no value); Tauc gap 22% low and 29% (27 cases). Over amorphous materials of all sorts, they were 1% high and 2% for 50 bond lengths, and 1% high and 13% for 53 coordination numbers. Between like materials the Tauc gap did no better than predicting no change. There were too few cases to judge dielectric constant κ. No formation energy or thermal conductivity was compared.", "properties": {"density": {"bar": "met", "least_change_taken_as_resolved": "10%"}, "Young's modulus": {"bar": "missed, with an error in a change of 20%, against a bar of 13% and 44% for predicting no change", "least_change_taken_as_resolved": "22%"}, "refractive index": {"bar": "missed, with an error in a change of 11%, against a bar of 3.5% and 22% for predicting no change", "least_change_taken_as_resolved": "13%"}, "mean bond length": {"bar": "missed, with an error in a change of 2.7% among films, against a bar of 2% and 22% for predicting no change", "least_change_taken_as_resolved": "4%"}, "mean coordination number": {"bar": "missed, with an error in a change of 13% (15% among films), against a bar of 10% and 69% for predicting no change", "least_change_taken_as_resolved": "17%"}}, "failed": {"Tauc gap, between like materials": "an error in a change of 29%, against a bar of 9% and 24% for predicting no change"}}, "atoms_in_the_cell": {"Ge": 25, "Se": 29, "Te": 46}, "density_g_per_cm3": 4.949, "youngs_modulus_gpa": 18.733, "mean_coordination": 2.52, "mean_bond_length_angstrom": 2.554, "formation_energy_ev_per_atom": -0.027, "refractive_index": 3.704, "tauc_gap_ev": 0.697, "bulk_modulus_gpa": 13.404, "shear_modulus_gpa": 7.392, "hse06_gap_between_levels_at_gamma_ev": 0.347, "failures": ["It gave no response to a field. Its gap in r²SCAN is under 0.25 eV, which is too narrow for a finite field."], "structure_from_the_learned_potential": {"cubic_cell_side_angstrom": 14.963, "positions_angstrom": {"Ge": [[12.043, 3.899, 10.863], [8.947, 13.448, 1.389], [6.05, 9.109, 4.497], [12.832, 12.358, 7.7], [2.695, 1.489, 7.709], [1.442, 4.884, 6.955], [12.435, 1.709, 4.737], [7.484, 0.267, 13.143], [9.737, 12.663, 10.338], [8.124, 9.895, 0.975], [14.907, 14.46, 6.503], [13.485, 5.315, 5.791], [1.009, 11.398, 8.227], [3.109, 11.077, 4.99], [7.642, 9.7, 11.92], [7.076, 7.185, 9.222], [2.252, 12.091, 11.498], [4.739, 1.492, 13.919], [10.448, 14.139, 4.216], [10.542, 6.136, 7.79], [10.45, 1.263, 10.387], [4.049, 13.184, 2.357], [13.355, 5.974, 0.239], [1.96, 0.475, 11.078], [10.992, 11.993, 1.679]], "Se": [[7.154, 12.061, 0.769], [14.25, 4.268, 7.8], [1.939, 12.585, 3.617], [11.983, 2.391, 8.986], [5.486, 14.19, 13.938], [10.286, 2.846, 12.139], [2.354, 14.434, 6.521], [2.687, 3.128, 5.933], [4.308, 10.001, 3.166], [12.123, 7.177, 6.301], [6.631, 2.456, 12.793], [8.259, 7.511, 11.238], [6.752, 4.857, 9.554], [13.83, 12.628, 5.483], [13.702, 10.467, 8.722], [4.728, 12.272, 6.369], [0.999, 1.847, 9.321], [9.635, 11.081, 12.14], [8.408, 1.083, 9.15], [4.881, 1.718, 8.607], [12.24, 4.026, 4.196], [8.217, 14.355, 3.471], [4.82, 2.258, 1.25], [10.886, 0.507, 6.145], [0.663, 6.143, 5.073], [14.706, 1.516, 5.263], [13.78, 14.386, 8.577], [11.397, 14.18, 11.141], [1.985, 10.179, 10.186]], "Te": [[0.632, 1.318, 0.93], [6.594, 8.782, 14.189], [3.809, 13.834, 10.267], [11.934, 0.487, 2.481], [8.652, 7.865, 7.253], [13.437, 1.834, 14.028], [8.459, 2.904, 3.387], [3.268, 0.844, 2.728], [9.595, 0.339, 14.641], [13.329, 12.974, 0.934], [10.645, 9.828, 0.32], [0.914, 5.368, 0.207], [0.875, 9.58, 0.742], [5.235, 4.136, 7.57], [14.463, 9.067, 3.052], [6.24, 10.844, 10.043], [11.402, 6.338, 10.26], [1.677, 9.494, 6.388], [0.196, 6.347, 10.224], [3.268, 11.115, 13.695], [7.481, 14.141, 10.549], [0.673, 3.665, 2.361], [10.177, 12.128, 7.807], [2.761, 5.667, 9.069], [0.258, 13.717, 12.069], [11.66, 3.984, 0.329], [7.782, 4.215, 1.086], [4.385, 5.308, 14.288], [8.125, 8.335, 3.138], [0.98, 7.512, 12.669], [2.551, 13.407, 0.103], [6.921, 11.025, 5.965], [2.684, 2.438, 12.627], [9.73, 3.785, 7.007], [3.918, 7.105, 12.283], [8.212, 5.109, 5.073], [12.905, 7.479, 13.177], [12.624, 7.048, 2.531], [14.36, 3.757, 12.104], [4.235, 7.179, 1.402], [10.823, 11.539, 4.234], [4.864, 8.613, 9.129], [4.66, 7.116, 5.661], [13.897, 10.868, 14.203], [5.117, 5.496, 3.474], [9.727, 6.122, 0.907]]}}, "structure_relaxed_by_dft": {"cubic_cell_side_angstrom": 14.959, "positions_angstrom": {"Ge": [[12.071, 3.912, 10.796], [9.035, 13.443, 1.33], [5.993, 9.092, 4.388], [12.807, 12.392, 7.727], [2.703, 1.504, 7.712], [1.46, 4.943, 7.0], [12.461, 1.737, 4.805], [7.508, 0.186, 13.17], [9.686, 12.658, 10.301], [8.199, 9.89, 0.901], [14.914, 14.482, 6.553], [13.469, 5.36, 5.833], [0.984, 11.406, 8.216], [3.075, 11.048, 4.982], [7.572, 9.7, 11.895], [7.003, 7.184, 9.257], [2.225, 12.094, 11.52], [4.77, 1.473, 13.928], [10.43, 14.228, 4.182], [10.524, 6.219, 7.855], [10.468, 1.245, 10.256], [4.09, 13.151, 2.506], [13.342, 6.001, 0.189], [1.97, 0.507, 11.088], [11.062, 11.975, 1.688]], "Se": [[7.208, 12.047, 0.8], [14.263, 4.324, 7.82], [1.905, 12.602, 3.638], [11.988, 2.427, 8.875], [5.444, 14.138, 13.995], [10.334, 2.795, 12.049], [2.375, 14.438, 6.523], [2.702, 3.179, 5.951], [4.15, 9.909, 3.135], [12.137, 7.239, 6.368], [6.703, 2.403, 12.83], [8.168, 7.477, 11.304], [6.711, 4.85, 9.575], [13.78, 12.692, 5.5], [13.66, 10.462, 8.688], [4.739, 12.116, 6.437], [1.017, 1.907, 9.336], [9.512, 11.15, 12.166], [8.429, 1.072, 9.031], [4.91, 1.714, 8.575], [12.134, 4.049, 4.346], [8.23, 14.508, 3.337], [4.83, 2.231, 1.271], [10.877, 0.522, 6.162], [0.647, 6.124, 5.062], [14.735, 1.555, 5.322], [13.802, 14.39, 8.645], [11.392, 14.146, 11.049], [1.875, 10.182, 10.215]], "Te": [[0.548, 1.256, 0.732], [6.562, 8.819, 14.196], [3.764, 13.824, 10.245], [11.977, 0.596, 2.507], [8.642, 7.971, 7.358], [13.347, 1.725, 13.851], [8.637, 2.963, 3.573], [3.183, 0.8, 2.642], [9.761, 0.199, 14.456], [13.371, 13.041, 0.983], [10.741, 9.79, 0.312], [0.887, 5.29, 0.201], [0.891, 9.667, 0.695], [5.218, 4.145, 7.539], [14.446, 9.117, 2.969], [6.238, 10.81, 9.946], [11.456, 6.377, 10.283], [1.601, 9.494, 6.376], [0.243, 6.417, 10.297], [3.329, 11.022, 13.64], [7.494, 14.17, 10.48], [0.358, 3.497, 2.305], [10.146, 12.047, 7.804], [2.812, 5.615, 9.179], [0.291, 13.78, 12.227], [11.615, 4.002, 0.152], [7.707, 4.061, 1.222], [4.454, 5.247, 14.412], [8.072, 8.295, 3.026], [1.04, 7.567, 12.756], [2.756, 13.317, 0.134], [6.944, 11.143, 5.601], [2.776, 2.466, 12.599], [9.639, 3.865, 7.112], [4.009, 7.131, 12.439], [8.38, 5.312, 5.075], [12.993, 7.653, 13.192], [12.681, 7.004, 2.518], [14.364, 3.834, 12.047], [3.709, 6.526, 1.784], [10.75, 11.613, 4.253], [4.761, 8.587, 9.248], [4.754, 7.076, 5.668], [13.947, 11.038, 14.119], [5.561, 5.38, 3.609], [9.506, 6.001, 0.535]]}}, "run_times": ["melt and quench on a learned NEP in LAMMPS, and an anneal on PET-MAD-S 1.6, 6 runs (100 atoms): 922 to 1,188 s each on 4 vCPUs (AMD EPYC).", "r²SCAN+rVV10 relaxation in VASP, 6 runs (100 atoms): 862 to 1,961 s each on 16 vCPUs (AMD EPYC, Intel Xeon).", "r²SCAN response to a field in VASP, with no result, 3 runs: 113 to 6,733 s each on 16 vCPUs (AMD EPYC, Intel Xeon).", "r²SCAN+rVV10 elastic constants in VASP, 6 runs (100 atoms): 1,119 to 1,627 s each on 16 vCPUs (AMD EPYC).", "HSE06 levels in VASP, 4 runs (100 atoms): 177 to 321 s each on 16 vCPUs (AMD EPYC, Intel Xeon).", "r²SCAN optical spectrum in VASP, 4 runs (100 atoms): 765 to 934 s each on 16 vCPUs (AMD EPYC).", "r²SCAN response to a field in VASP (100 atoms): 4,344 s on 16 vCPUs (AMD EPYC).", "r²SCAN+rVV10 force constants in VASP (100 atoms): 849 s on 16 vCPUs (AMD EPYC)."]}